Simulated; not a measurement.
{"formula": "RbF", "space_group": "Fm-3m", "property": "sound speeds, the Debye temperature, and rough estimates of the thermal conductivity", "method": {"name": "Christoffel's equation for sound, starting from the crystal as relaxed in r²SCAN", "program": "VASP 6.6.1", "run_in": "r²SCAN", "by_quantity": ["Debye temperature, longitudinal speed of sound, transverse speed of sound: r²SCAN, from the elastic constants"], "in_general": "The elastic constants, from strained cells in the ground state's own method, give the speeds and the Debye temperature. Cahill's model gives the conductivity of a glass, and Slack's formula a rough one for the crystal, with no scattering calculated and the anharmonicity guessed from Poisson's ratio. In our test on 51 measured crystals, with r²SCAN's elastic constants, Slack's was typically off by a factor of 2.6, either way. The ground state's own program gives the stresses. Our own scripts fit the elastic constants to them, and apply the published formulas."}, "values": {"longitudinal_sound_speed_of_a_polycrystal_in_km/s": 3.56, "shear_sound_speed_of_a_polycrystal_in_km/s": 1.94, "Debye_mean_of_the_sound_speeds_in_km/s": 2.11, "highest_sound_speed_in_any_direction_in_km/s": 4.08, "lowest_sound_speed_in_any_direction_in_km/s": 1.58, "acoustic_impedance_of_a_polycrystal_in_MRayl": 13.8, "Debye_temperature_from_the_elastic_constants_in_K": 223, "least_lattice_thermal_conductivity_at_300_K_by_Cahill's_model_in_W/(m_K)": 0.5, "lattice_thermal_conductivity_at_300_K_by_Slack's_formula_in_W/(m_K)": 3.6}, "structure": {"cell": {"a": 5.64}, "sites": [["Rb", "4a", 0, 0, 0], ["F", "4b", 0.5, 0.5, 0.5]], "relaxed_in": "r²SCAN", "starting_structure": "a measured one from the Crystallography Open Database"}, "notes_on_the_results": {"notes": ["Sound, from the elastic constants by VASP's r²SCAN: in a polycrystal 3.56 km/s lengthwise and 1.94 in shear, from a bulk modulus of 29.7 GPa, a shear modulus of 14.5 GPa and a density of 3.87 g/cm³. Its acoustic impedance is 13.8 MRayl.", "The three waves' speeds in km/s are 4.08, 1.58 and 1.58 along a. Over all directions they range from 1.58 to 4.08.", "Debye temperature: 223 K, from a mean speed of 2.11 km/s, which is over the single crystal's directions and weights the slowest waves most.", "Cahill's model gives 0.50 W/(m K) at 300 K for the conductivity that its lattice would have as a glass, which is roughly the least that it could have.", "Slack's formula gives 3.6 W/(m K) at 300 K, for 2 atoms in the primitive cell and a Grüneisen parameter of 1.71, which is only guessed from Poisson's ratio, 0.29. No scattering of phonons was calculated."]}, "run_times": {"this_calculation": ["The learned potential PET-OMat, finite-difference Hessian to precondition DFT's relaxation, 2 runs (2 atoms): 1 s each on 4 vCPUs (AMD EPYC).", "VASP, r²SCAN relaxation in a fixed cell for the elastic constants, 2 runs (2 atoms, 432 k-points, 1 step): 25 to 28 s each on 4 vCPUs (AMD EPYC).", "Together these used 3.7 vCPU-minutes."]}}